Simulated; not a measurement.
{"property": "capture of carriers at a defect's level", "host": "monoclinic HfO₂", "formula": "HfO2", "space_group": "P2_1/c", "defect": "N on a site of O next to N on a site of O", "symbol": "N_O–N_O", "level": "(+2/+1)", "lies_on": "site 2 of O's 2 kinds (3 Hf at a mean 2.08 Å in the crystal) and site 2 of O's 2 kinds (3 Hf at a mean 2.08 Å in the crystal)", "series": ["Capture at the levels of N_O–N_O in monoclinic HfO₂", "Capture at the (+2/+1) level of N_O in monoclinic HfO₂, alone and with a neighbouring defect"], "method": "Every value is calculated by DFT, and not measured, in our plane-wave PAW DFT code. Each is under its method's name: the screened hybrid HSE06; DD-r²SCAN, which is r²SCAN with a share of 1/ε∞ = 0.22 of unscreened exact exchange; the middle-range hybrid HISS; or plain r²SCAN, whose gap is too narrow. The cell has 144 sites, on r²SCAN's lattice, with one mean-value k-point and smooth cutoffs centred on 510 eV (HSE06 and HISS) and 540 eV (DD-r²SCAN and r²SCAN). Each charge's start came from a search of many sites, shapes and spins in r²SCAN and HSE06, on an earlier build. HSE06 relaxed those starts. To find two states that a downhill path joins, one charge's structure is then given the other charge and relaxed. Each method relaxed both states at those spins, and followed each along the line through the minima, with closed shells kept unpolarised. Lower electronic states were searched for at both minima's structures, and not at the other points. The points take a looser SCF tolerance than the default, which moved a test's energy by under 0.2 meV. Where the carrier leaves its orbital on the defect, the difference of the two curves is extended as a straight line. Levels have Kumagai and Oba's correction (Phys. Rev. B 89, 195205), and count from that method's own band edges. The ions beyond the cell are added, as a second vibration that a point charge displaces, to the relaxation energies, Huang–Rhys factors, light, barriers and cross-sections. Cross-sections follow Alkauskas, Yan and Van de Walle (Phys. Rev. B 90, 075202), on each method's anharmonic curves. All take HSE06's electron–phonon coupling with the bands within 26 meV of the edge, uncorrected for the cell's charge, and a point charge's Sommerfeld factor at HSE06's harmonic mean mass. That analysis is by our own code. There is no spin–orbit coupling, dispersion term, vibrational entropy or narrowing of the gap by vibrations.", "lab_check": {"result": "This kind missed most of the marks that were set before it was compared with measurements. Only its levels passed. The figures are HSE06's, mostly for Si, Ge and GaN, and no gate oxide or silicon nitride was checked.", "levels": "Passed in HSE06 and DD-r²SCAN, and missed in the other two. 55 of 57 were found, and missed by 0.13 eV on average (10% of the gap), and by up to 0.67. DD-r²SCAN's missed by 0.13, HISS's by 0.18 and r²SCAN's by 0.28. Differences within a host missed by 0.14 eV, which is 90% of their mean size, though those over 0.2 eV had the right sign in 93% of pairs. The only three in oxides (Ga₂O₃ and ZnO) were all about 0.4 eV too shallow (34 to 71% of their depth). HSE06's gaps of GaN and AlN are 8% too narrow, and the other hybrids' 5 to 16% too wide. Oxides' gaps may be further off.", "relaxation_energies": "Missed. 20 were too large by 0.17 eV on average (53% of the measured mean), as an offset and not a factor, and the other hybrids' were larger still. In GaN about 0.07 eV of that comes from how the measured ones are defined. Changes within a host were good to 28%, and those over 0.1 eV had the right sign in 96% of pairs. Ten phonon energies were 37% too low, largely as they leave out the ions beyond the cell.", "light": "Missed. All 16 energies were too low, by 0.45 eV on average (17%; DD-r²SCAN's missed by 12% and HISS's by 11%) and by up to 1.3 in ZnO, though changes over 0.2 eV within a host all had the right sign. Ten widths in GaN were within 11% on average, but their order was unreliable.", "cross_sections": "Missed badly. 30 of 44 got a value. The 16 that release under three times their relaxation energy were off by a median factor of 10, and by up to 10⁵. The other 14 were off by a median factor of about 6,000, and by up to 10¹⁰ or more, nearly all too low, as were all 7 at attractive centres.", "barriers": "Missed. The cross-sections' own had a value for only 11, which missed by 0.02 eV on average, or as much as their size. Of the 16 classical barriers on the curves, 8 were under 0.1 eV, and the rest were 0.12 to 2.3 eV. So a high barrier or a small cross-section here doesn't show that the real capture is slow."}, "known_error": "A random sample, of 69 levels of 25 defects, was repeated in HSE06 in a cell about twice as large, at one k-point. In gaps over 2 eV the levels moved by 0.3% of the gap on average, the relaxation energies by 1.5% of their mean and the barriers by 5% of theirs. In narrower gaps those were 1.3%, 7% and 27%, the last mostly in a few cases. Cross-sections typically moved under twofold, but at worst by over 10⁵ (in Ge). By the later, fuller set of those repeats, about one in nine distances between the minima, and one in seven Huang–Rhys factors, moved by 10% or more. Searching 26 crossings in all coordinates changed their barriers by about 20% of their mean, and lowered 5 by over 0.1 eV. In a small cell, VASP's HSE06 repeated 172 sums of the two relaxation energies to 0.3% of their mean in the wider gaps, and to 0.5% in the narrower. In one more it ended in another electronic state, and was 55% higher. A barrier that rests on an extended curve is rough. Searching 61 defects again, with three times the random moves, found a lower state at 7 of their 183 stable charges (4%).", "definitions": "Q is the mass-weighted distance along the straight line from the higher charge's minimum (x = 0) to the lower's (x = 1). A charge's relaxation energy is its energy at the other's structure above its own minimum. Its phonon energy is from the cell's curvature along Q about that minimum, and its Huang–Rhys factor counts the phonons in its relaxation. A barrier on the curves is the least classical energy at which the two states meet, with the carrier at its band's edge. Tunnelling or a crossing off the line can make a real activation energy far lower, and a repulsive centre's field adds to it. Marcus's is (released − λ)²/4λ, for the mean relaxation energy λ, where the two are within twofold. A capture is inverted if it releases more than the final charge's relaxation energy. Light's energies are vertical ones, between the level and that band's edge. They're given where they lie in the gap and both charges keep the carrier on the defect, and don't show that it glows. A width is at half height, for a Gaussian. It takes one vibration along the line for all those in the cell, and so is narrower than they would give wherever soft and stiff ones both take part. A cross-section is for direct capture by many phonons alone, into one final structure, and is the coefficient over √(3kT/m), with the density-of-states mass. It leaves out capture through excited or hydrogen-like states, other vibrations, Auger capture and light, so a real one can be far larger. The carrier is taken to be in its band, though many oxides trap holes by themselves. A host's atom between the sites, with an empty site beside it, has sometimes just swung aside by about 1 Å, with its bonds whole. A small v is a vacancy.", "notes_with_values_in_HSE06_unless_they_name_another_method": ["In this host HSE06 traps a hole with no defect, about 0.11 eV from its band's edge. So a defect binds one only by as much as its level is deeper than that.", "Some of these results are doubtful; see the notes after them."], "band_gap_eV": {"HSE06": 5.72, "DD-r²SCAN": 6.58, "HISS": 6.58, "r²SCAN": 4.59}, "level_above_valence_band_eV": {"HSE06": 2.52, "DD-r²SCAN": 3.01, "HISS": 3.09, "r²SCAN": 1.79}, "distance_between_the_minima_u½Å": {"HSE06": 2.64, "DD-r²SCAN": 2.65, "HISS": 2.66, "r²SCAN": 2.57}, "longest_move_of_an_atom_Å": {"HSE06": 0.13, "DD-r²SCAN": 0.13, "HISS": 0.13, "r²SCAN": 0.13}, "part_of_each_relaxation_energy_from_ions_beyond_the_cell_eV": 0.28, "states": [{"charge": 2, "net_spin_μB": 2, "structure_in_HSE06": "One N lies 0.77 Å from a 3-fold site of O, with 1 N at 1.26 Å, 3 Hf at 2.26 to 2.35 Å and 4 O at 2.59 to 2.65 Å. One N lies 0.95 Å from a 3-fold site of O, with 1 N at 1.26 Å, 2 Hf at 2.22 to 2.26 Å and 5 O at 2.63 to 2.86 Å. Those two atoms are 1.26 Å apart.", "relaxation_energy_eV": {"HSE06": 1.28, "DD-r²SCAN": 1.34, "HISS": 1.4, "r²SCAN": 1.17}, "phonon_energy_meV": {"HSE06": 35, "DD-r²SCAN": 36, "HISS": 37, "r²SCAN": 34}, "Huang_Rhys_factor": {"HSE06": 32.0, "DD-r²SCAN": 33.0, "HISS": 34.0, "r²SCAN": 29.0}}, {"charge": 1, "net_spin_μB": 1, "structure_in_HSE06": "One N lies 0.67 Å from a 3-fold site of O, with 1 N at 1.36 Å, 3 Hf at 2.19 to 2.20 Å and 4 O at 2.56 to 2.76 Å. One N lies 0.88 Å from a 3-fold site of O, with 1 N at 1.36 Å, 2 Hf at 2.10 to 2.19 Å and 3 O at 2.63 to 2.72 Å. Those two atoms are 1.36 Å apart.", "relaxation_energy_eV": {"HSE06": 1.24, "DD-r²SCAN": 1.28, "HISS": 1.34, "r²SCAN": 1.15}, "phonon_energy_meV": {"HSE06": 34, "DD-r²SCAN": 35, "HISS": 36, "r²SCAN": 34}, "Huang_Rhys_factor": {"HSE06": 31.0, "DD-r²SCAN": 32.0, "HISS": 33.0, "r²SCAN": 29.0}}], "electron_capture": {"reaction": "N_O–N_O(+2) + e⁻ → N_O–N_O(+1)", "centre": "attractive", "energy_released_eV": {"HSE06": 3.2, "DD-r²SCAN": 3.57, "HISS": 3.48, "r²SCAN": 2.79}, "Marcus's_barrier_eV": {"HSE06": 0.74, "DD-r²SCAN": 0.98, "HISS": 0.81, "r²SCAN": 0.57}, "emitted_light_eV": {"HSE06": 1.96, "DD-r²SCAN": 2.29, "HISS": 2.14, "r²SCAN": 1.64}, "its_width_at_0_K_eV": {"HSE06": 0.55, "DD-r²SCAN": 0.56, "HISS": 0.57, "r²SCAN": 0.53}, "absorbed_light_that_frees_the_carrier_eV": {"HSE06": 4.48, "DD-r²SCAN": 4.91, "HISS": 4.89, "r²SCAN": 3.97}, "doubts_on_the_cross_section": "With the coupling at N_O–N_O(+2) instead, HSE06 gives 7.9e-23 cm². An attractive centre often captures much faster through its hydrogen-like states.", "direct_multiphonon_cross_section_at_300_K_cm²": {"HSE06": "under 1e-24", "DD-r²SCAN": "under 1e-24", "HISS": "under 1e-24", "r²SCAN": 6.1e-23}, "in_HSE06": {"coupling_eV_per_u½Å": 0.0006, "coupling_taken_at": "N_O–N_O(+1)", "Sommerfeld_factor_at_300_K": 21.0}}, "hole_capture": {"reaction": "N_O–N_O(+1) + h⁺ → N_O–N_O(+2)", "centre": "repulsive", "energy_released_eV": {"HSE06": 2.52, "DD-r²SCAN": 3.01, "HISS": 3.09, "r²SCAN": 1.79}, "barrier_on_the_curves_eV": {"r²SCAN": 0.09}, "Marcus's_barrier_eV": {"HSE06": 0.32, "DD-r²SCAN": 0.55, "HISS": 0.54, "r²SCAN": 0.08}, "emitted_light_eV": {"HSE06": 1.24, "DD-r²SCAN": 1.67, "HISS": 1.69, "r²SCAN": 0.62}, "its_width_at_0_K_eV": {"HSE06": 0.56, "DD-r²SCAN": 0.58, "HISS": 0.6}, "absorbed_light_that_frees_the_carrier_eV": {"HSE06": 3.76, "DD-r²SCAN": 4.29, "HISS": 4.43, "r²SCAN": 2.94}, "direct_multiphonon_cross_section_at_300_K_cm²": {"HSE06": 3.3e-21, "DD-r²SCAN": 2.1e-23, "HISS": 2.8e-23, "r²SCAN": 7e-19}, "its_range_among_the_hybrids_in_decades": 2.2, "in_HSE06": {"coupling_eV_per_u½Å": 0.013, "coupling_taken_at": "N_O–N_O(+2)", "Sommerfeld_factor_at_300_K": 0.0014, "coefficient_at_300_K_cm³_per_s": 2.2e-14, "cross_section_cm²": {"150 K": 8.7e-23, "450 K": 3.6e-20}, "its_activation_energy_near_300_K_eV": 0.15}}, "agreement_between_methods": {"the_level_lies": {"in the gap's lower half": "HSE06, DD-r²SCAN, HISS and r²SCAN"}, "the_lower_barrier_on_the_curves_is": {"the hole's": "HSE06, DD-r²SCAN, HISS and r²SCAN"}, "the_electron's_capture_is": {"inverted": "HSE06, DD-r²SCAN, HISS and r²SCAN"}, "the_hole's_capture_is": {"inverted": "HSE06, DD-r²SCAN, HISS and r²SCAN"}, "range_of_λ_among_the_hybrids_as_percent_of_its_mean": 8}, "atoms_in_HSE06": {"orbital_that_takes_the_carrier": "By Löwdin's projections at x = 0.5 and one k-point, which can make like atoms differ, it has 37% on N1 (mostly p), 24% on N2 (mostly p) and 14% on Hf1 (mostly d), and 1% on the half of the atoms that is furthest from the defect.", "bonds_and_near_distances_that_change_most_Å_from_+2_to_+1": ["Hf1–N1 2.350 → 2.191", "Hf4–N1 2.323 → 2.192", "Hf1–N2 2.217 → 2.103", "N1–N2 1.258 → 1.359", "O7–Hf3 2.117 → 2.199", "O6–Hf1 2.055 → 2.126"], "columns": "atom | place at x = 0, in Å from the defect's middle | move to x = 1, in Å | moments at x = 0 and 1, in μB | Bader charges likewise", "nearest_atoms": ["N1 | -0.05 -0.19 0.60 | -0.04 -0.12 0.00 | 0.66 0.22 | -0.72 -1.03", "N2 | 0.05 0.19 -0.60 | 0.03 -0.05 -0.07 | 0.76 0.52 | -0.65 -0.84", "Hf1 | -1.26 -1.57 -0.87 | 0.02 0.09 0.02 | 0.14 0.03 | 2.69 2.64", "Hf2 | 1.92 1.30 -1.22 | -0.05 -0.02 0.03 | 0.07 0.03 | 2.74 2.74", "Hf3 | -1.62 0.89 1.82 | 0.06 -0.05 -0.06 | 0.07 0.05 | 2.76 2.75", "Hf4 | 1.45 -1.82 1.31 | -0.06 0.03 -0.03 | 0.08 0.05 | 2.74 2.73", "O1 | 0.56 -2.44 -0.55 | 0.01 -0.05 -0.02 | 0.03 0.02 | -1.36 -1.36", "O2 | -2.63 -0.28 0.19 | -0.09 0.03 -0.04 | 0.02 0.00 | -1.41 -1.41", "O3 | 2.54 -0.23 0.13 | 0.01 0.00 0.01 | 0.01 0.01 | -1.39 -1.39", "O4 | 0.12 1.98 2.11 | 0.01 0.01 0.00 | 0.02 0.00 | -1.35 -1.35", "O5 | 0.66 2.78 -0.56 | -0.01 0.01 0.00 | 0.02 0.02 | -1.34 -1.35", "O6 | -2.20 -2.91 0.37 | -0.02 0.01 0.02 | 0.01 0.00 | -1.39 -1.41", "O7 | -2.63 2.34 2.98 | 0.01 -0.01 -0.01 | 0.01 0.01 | -1.40 -1.41"]}, "curves_in_HSE06": {"columns": "x | Q in u½Å | the cell's energy in eV above its own minimum, of N_O–N_O(+2) | of N_O–N_O(+1). Brackets mark a point that the curve leaves out, as one charge's electrons are changing their state there or before it, and a dash one that wasn't obtained.", "points": ["-1.58 | -4.15 | 2.599 | (5.542)", "-1.16 | -3.05 | 1.401 | 4.241", "-0.76 | -2.01 | 0.602 | 2.880", "-0.37 | -0.98 | 0.142 | 1.770", "0.00 | 0.00 | 0.000 | 0.954", "0.25 | 0.66 | 0.063 | 0.541", "0.50 | 1.32 | 0.253 | 0.242", "0.75 | 1.98 | 0.566 | 0.061", "1.00 | 2.64 | 1.000 | 0.000", "1.38 | 3.64 | 1.877 | 0.143", "1.78 | 4.68 | 3.038 | 0.604", "2.17 | 5.73 | (4.089) | 1.404", "2.59 | 6.83 | – | 2.603"]}, "host_crystal": {"primitive_cell_Å": ["5.1136 0.0000 -0.0068", "0.0000 5.1816 0.0000", "-0.8647 0.0000 5.2237"], "supercell_matrix": [[-1, 2, -1], [1, 2, 1], [2, -1, -1]], "nearest_image_Å": 12.4, "means_over_directions_in_r²SCAN": {"optical_permittivity": 4.55, "static_permittivity": 17.6, "mean_longitudinal_optical_phonon_meV": 83}, "masses_of_one_band_and_valley_in_HSE06": {"electron": {"density_of_states": 1.6, "harmonic_mean": 1.3}, "hole": {"density_of_states": 3.1, "harmonic_mean": 2.7}}}, "notes_on_the_results": {"notes_with_values_in_HSE06_unless_they_name_another_method": ["In the search for starts N_O–N_O(+2) had another spin within 0.1 eV, so its spin is undecided."]}, "run_times": ["HSE06 relaxation and search for lower electronic states in our DFT code, 3 runs (144 atoms): 35 to 39 s each on one H100.", "HSE06 in our DFT code: both charges' relaxations, the points of both curves, and the searches for lower electronic states (144 atoms): 311 s on one H100.", "HSE06 relaxation of the perfect supercell, and band edges in the primitive cell, in our DFT code (144 atoms): 19 s on one H200.", "HSE06 electron–phonon couplings with the band edges in our DFT code (144 atoms): 232 s on one H100.", "DD-r²SCAN in our DFT code: both charges' relaxations, the points of both curves, and the searches for lower electronic states (144 atoms): 390 s on one H100.", "DD-r²SCAN relaxation of the perfect supercell, and band edges in the primitive cell, in our DFT code (144 atoms): 17 s on one H200.", "HISS in our DFT code: both charges' relaxations, the points of both curves, and the searches for lower electronic states (144 atoms): 365 s on one H100.", "HISS relaxation of the perfect supercell, and band edges in the primitive cell, in our DFT code (144 atoms): 49 s on one H200.", "r²SCAN in our DFT code: both charges' relaxations, the points of both curves, and the searches for lower electronic states (144 atoms): 1,930 s on 32 vCPUs (AMD EPYC 9755).", "r²SCAN relaxation of the perfect supercell, and band edges in the primitive cell, in our DFT code (144 atoms): 20 s on 32 vCPUs (AMD EPYC)."]}